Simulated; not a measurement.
{"series": "A radical breaks one of a surface atom's bonds (the etchant: X; the surface: Si(100)-(2×1), with one X on each dimer atom; the site: 1; the bond: to *Ge (a back bond); the atom's end groups: X; the atom's bonds to the solid: 3; the atom that the radical attacks: the reacting one; the atom's replaced neighbours: 2 Ge)", "what_changes": "the halogen X", "about": "These values are gathered from the members' own records, and the series may have further members that aren't given here. A pair of members is compared in the methods that have both. The methods disagree on it if two put it in opposite orders, each by more than any stated margin, and it's otherwise too close to tell if one is within that margin. Signs are counted likewise. A percentage is null where the mean size is within the margin. Agreement between methods doesn't show that they're right.", "quantities": [{"quantity": "the reaction energy, in eV", "methods_and_checks": ["Plane-wave PAW DFT on slabs in the DFT code, with no zero-point terms. A learned potential proposed the structures, r²SCAN+rVV10 converged them, and any other method is a single point on those. For five abstractions of H from silanes and germane by H or Br atoms in the gas, whose measured activation energies are 0.03 to 0.22 eV, r²SCAN+rVV10 and HSE06-D3(BJ) gave no barrier, and CCSD(T) on r²SCAN+rVV10's paths was 67% too low, so all missed our mark. The highest step of one atom's removal didn't predict the measured activation energies of eight whole etches of Si and SiO₂, and missed our mark. Three of those, all by halogens or their atoms, had a stage for which no path to a stable product was found, and the other five were off by 0.8 eV on average (about 80%). RPBE has no dispersion term, so can put a state that dispersion binds, as it does a large adsorbed molecule, far too high. The methods' agreement is therefore also counted without it. A value “on a cluster” is a hybrid's on the slab, corrected to the named method on a cluster that is cut from it, and so isn't independent of that hybrid's."], "members": [{"member": "F", "note": "Its own record lists a doubt. A search for the etchant's first reaction there has a record of its own.", "r²SCAN+rVV10": -3.91, "CCSD(T) on a cluster": -3.67, "HSE06-D3(BJ)": -3.62, "rev-vdW-DF2": -4.07, "RPBE": -3.55, "ωB97M-V on a cluster": -3.79}, {"member": "Cl", "note": "Its own record lists a doubt.", "r²SCAN+rVV10": -1.59, "HSE06-D3(BJ)": -1.49, "rev-vdW-DF2": -1.62, "RPBE": -0.9, "ωB97M-V on a cluster": -1.53}], "agreement": {"margin": 0.03, "all methods but CCSD(T) on a cluster and RPBE and ωB97M-V on a cluster": {"on_each_member's_sign": {"agree": 2, "disagree": 0}, "on_each_pair's_order": {"agree": 1, "disagree": 0}}, "all methods": {"on_each_member's_sign": {"agree": 2, "disagree": 0}, "on_each_pair's_order": {"agree": 1, "disagree": 0}}, "HSE06-D3(BJ) against r²SCAN+rVV10": {"on_each_member's_sign": {"agree": 2, "disagree": 0}, "on_each_pair's_order": {"agree": 1, "disagree": 0}, "mean_difference": 0.195, "mean_absolute_difference_as_percent_of_the_mean_size": 7.1, "mean_absolute_difference_in_changes_between_members_as_percent_of_their_mean_size": 8.2}, "rev-vdW-DF2 against r²SCAN+rVV10": {"on_each_member's_sign": {"agree": 2, "disagree": 0}, "on_each_pair's_order": {"agree": 1, "disagree": 0}, "mean_difference": -0.095, "mean_absolute_difference_as_percent_of_the_mean_size": 3.5, "mean_absolute_difference_in_changes_between_members_as_percent_of_their_mean_size": 5.6}, "RPBE against r²SCAN+rVV10": {"on_each_member's_sign": {"agree": 2, "disagree": 0}, "on_each_pair's_order": {"agree": 1, "disagree": 0}, "mean_difference": 0.525, "mean_absolute_difference_as_percent_of_the_mean_size": 19.1, "mean_absolute_difference_in_changes_between_members_as_percent_of_their_mean_size": 14.2}, "ωB97M-V on a cluster against r²SCAN+rVV10": {"on_each_member's_sign": {"agree": 2, "disagree": 0}, "on_each_pair's_order": {"agree": 1, "disagree": 0}, "mean_difference": 0.09, "mean_absolute_difference_as_percent_of_the_mean_size": 3.3, "mean_absolute_difference_in_changes_between_members_as_percent_of_their_mean_size": 2.6}}}]}